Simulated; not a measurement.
{"formula": "CuAlCr4S8", "space_group": "F-43m", "property": "Bader charges", "method": {"name": "r²SCAN, with Bader's analysis of the density", "program": "our DFT code", "known_error": "In our tests on over 100 crystals, our DFT code's and VASP's mean charges of an element differed by 0.01 e in the median, and by about 0.3 e at most, in perchlorates, where our DFT code's match a calculation with all the electrons."}, "notes": ["Sites are numbered by element in the order of the structure's list, and are given only where an element's atoms differ by 0.05 e or more.", "A Bader charge is not an oxidation state: in a salt it's usually smaller, and in an alloy it also counts how the atoms share the space.", "Our own script averages the atoms' charges, and gives any maximum of the density on a bond between two like atoms of a non-metal or metalloid to those atoms.", "The remaining notes are on the crystal's structure and ground state.", "r²SCAN can choose the wrong magnetic order, or give one to a crystal that really has none."], "caution": "The crystal's structure or ground state is in some doubt; see the notes after the results.", "structure": {"cell": {"a": 9.936}, "sites": [["Cu", "4a", 0, 0, 0], ["Al", "4c", 0.25, 0.25, 0.25], ["Cr", "16e", 0.6281, 0.6281, 0.6281], ["S", "16e", 0.3819, 0.3819, 0.3819], ["S", "16e", 0.8667, 0.8667, 0.8667]], "relaxed_in": "r²SCAN", "starting_structure": "a calculated one from the Materials Project"}, "values": {"mean_charges_e": {"Cu": 0.59, "Al": 2.34, "Cr": 1.41, "S": -1.07}, "charges_of_unlike_sites_e": {"S1": -1.23, "S2": -0.91}, "mean_basin_volumes_Å3": {"Cu": 14.0, "Al": 5.5, "Cr": 9.6, "S": 23.4}}, "ground_state": {"method": "r²SCAN", "program": "our DFT code", "energy_above_hull_meV_per_atom": 0, "magnetic_order": "antiferromagnetic"}, "notes_on_the_results": {"notes": ["The remaining notes are on the crystal's structure and ground state.", "Without a U, the gap in r²SCAN of a compound with moments on an open d shell can be several times too narrow."]}, "run_times": {"this_property": ["Our DFT code, r²SCAN single point with Bader charges (28 atoms, 108 k-points, spin-polarised): 50 s on 16 vCPUs (AMD EPYC)."]}}